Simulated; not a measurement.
{"formula": "CsRbNaCl3", "space_group": "P2_1/m", "property": "effective masses", "method": {"name": "r²SCAN+rVV10 without spin–orbit coupling or phonons, as the bare bands' conductivity masses, averaged over each edge's carriers at 300 K", "program": "The DFT code and BoltzTraP2 26.3.1", "known_error": "In our tests against HSE06 with spin–orbit coupling, r²SCAN's mean masses were 8% off for the electrons of 12 semiconductors and 13% off for the holes of nine, which were mostly too light."}, "notes": ["A carrier's mass is the harmonic mean over directions.", "The distance to the next band is the least at one k-point, among the states within 0.1 eV of the edge.", "Values are capped at 50 mₑ. A heavier mass is only rough, and the interpolation's noise can make it far too light.", "The remaining notes are on the crystal's structure and ground state.", "The gap of a halide in r²SCAN+rVV10 is typically 25 to 35% too narrow, by our tests."], "caution": "The crystal's structure or ground state is in some doubt; see the notes after the results.", "values": {"electron_mass_mₑ": 0.44, "electron_masses_by_direction_mₑ": {"at 7° from the normal to the ab plane": 0.42, "along b": 0.43, "at 7° from a": 0.46}, "electron_density_of_states_mass_mₑ": 0.43, "effective_density_of_conduction_states_at_300_K_per_cm3": 7.1e+18, "conduction_bottom_at": "Γ", "distance_to_the_next_conduction_band_eV": 0.73, "hole_mass_mₑ": 2.4, "hole_masses_by_direction_mₑ": {"along a": 0.89, "along b": 8.8, "normal to the ab plane": "over 50"}, "hole_density_of_states_mass_mₑ": 4.2, "effective_density_of_valence_states_at_300_K_per_cm3": 2.1e+20, "valence_top_at": "Γ", "distance_to_the_next_valence_band_eV": 0.02}, "structure": {"cell": {"a": 7.824, "b": 4.567, "c": 11.181, "beta": 102.44}, "sites": [["Cs", "2e", 0.3459, 0.25, 0.3254], ["Rb", "2e", 0.7613, 0.25, 0.0553], ["Na", "2e", 0.1241, 0.25, 0.6389], ["Cl", "2e", -0.0447, 0.25, 0.8265], ["Cl", "2e", 0.4362, 0.25, 0.8171], ["Cl", "2e", 0.7947, 0.25, 0.4702]], "relaxed_in": "r²SCAN+rVV10", "starting_structure": "a calculated one from the Alexandria database"}, "ground_state": {"method": "r²SCAN+rVV10", "program": "dft", "energy_above_hull_meV_per_atom": 36, "magnetic_order": "none"}, "notes_on_the_results": {"notes": ["Holes, whose edge lies at Γ: 0.89 mₑ along a, 8.81 along b and 61 normal to the ab plane, with a harmonic mean of 2.39. Their density-of-states mass, with all bands and valleys, is 4.17 mₑ. At the edge's own wavevector, the next band lies 0.06 eV lower. Among the states within 0.1 eV of the edge, that vertical distance falls to about 0.02 eV.", "The remaining notes are on the crystal's structure and ground state.", "The crystal's relaxation moved far from the starting structure."]}, "run_times": {"this_property": ["r²SCAN+rVV10 single point with band energies, 5 runs (12 atoms, 24 k-points): from 6 s (bands at 46 k-points) to 14 s (bands at 238 k-points) on 16 vCPUs, summing to 45 s.", "BoltzTraP2, band interpolation and Boltzmann transport (12 atoms, 9 bands, 517 irreducible k-points): 6 s on 4 vCPUs (AMD EPYC).", "Together these used 12 vCPU-minutes."]}}